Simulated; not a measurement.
{"what": "Modifying a surface, as before an etch: added HF, on bare 4H-SiC(11-20)", "coverage": "4 HF molecules in the cell, which is 3.7 per nm², or 2 for each (1×1) cell of the unreconstructed face", "series": "The coverage changes, through 1, 4, 8, 12 and 16 in the cell.", "method": "Plane-wave PAW DFT in our DFT code, with a smooth cutoff centred on 570 eV, a Γ-centred 3×3 mesh, a dipole correction, and Gaussian smearing of 0.02 eV, extrapolated to zero. Slabs and gases were relaxed in r²SCAN+rVV10. RPBE, rev-vdW-DF2 and HSE06 are single points on the r²SCAN+rVV10 structures and lattice, and of those only rev-vdW-DF2 has dispersion. The cell keeps the untreated lattice, so a modified layer can be strained. Energies have no zero-point, thermal or spin–orbit terms, and none is a barrier. Each slab's energy had a search for lower electronic states, spin-polarised ones included (a lighter one in HSE06). Each gas is the lowest of a few shapes, in each functional's own lowest spin, which needn't be the measured ground state.", "starting_surface": "C₅₆Si₅₆, over 107.2 Å². The slab was cut from the bulk crystal, with 7 atomic layers and a bare, relaxed back. The lowest 3 are held. The best arrangements from annealing with the learned potential PET-MAD-S were at most 0.01 eV lower in DFT.", "search": "Basin hopping with short anneals, on the learned potentials PET-MAD-XS and PET-MAD-S (1.6), which have no spin, tried 8,692 structures, with the added atoms on the surface, in its bonds and beneath it. The lowest structures with other added elements were also tried here, first on a learned potential. The surface's own atoms could move, but none was added or lost. A structure didn't count if a molecule had come off (but for a hydride that hydrogen bonds hold), if two like added atoms had bonded, if one lay among the held atoms, or if it stood over 6 Å above the starting top. DFT calculated 16 of them and relaxed 6, with PET-MAD-S choosing the optimiser's steps. The lowest in this cell needn't be the real surface's form, nor one that it can reach.", "known_errors": "This kind's check against measurements passed for structures, and missed for energies and levels. In r²SCAN+rVV10, 25 bond lengths of adatoms on metals, Si and Ge were off by a mean 1.3% (0.03 Å), and the commonest site was right in all 30 layers, though for I on Ni(100) the lowest structure was a rebuilt one, and not the measured overlayer. It overbound H, O, Cl and I on metals by a mean 12% of the bond to the free atom (0.41 eV in 14 cases, against a mark of 8%), and by 28% in the four with a halogen. On those 14, rev-vdW-DF2 erred by 12% and RPBE by 5%. They take the lowest calculated coverage, which can be below the measured one. In r²SCAN+rVV10, eight changes of a work function, ionisation energy or electron affinity were off by a mean 38% (0.51 eV, against a mark of 25%), and 11 of 12 measured signs were right. The largest error was 87% (2.6 eV), for O on diamond, where the search found a rebuilt layer that the real surface needn't have. No binding energy was checked on a semiconductor. Against nine measured enthalpies of reactions among main-group gases, the bare electronic energies were off by a mean 2% (0.16 eV) in r²SCAN+rVV10, 8% in RPBE, 5% in rev-vdW-DF2 and 2% in HSE06. Against four of tungsten's fluorides, which also lack spin–orbit coupling, r²SCAN+rVV10 overbound by a mean 7% (0.9 eV). Removal energies haven't been checked against measurements, and aren't etch rates. They can jump by several eV between coverages, with how well the hole heals. Of about 1,600 whose remaining atoms another calculation also reached, a fifth were over 10% lower with the rest in its lowest known form. RPBE's removal energies can be far below the others'. In one test each on Si, TiN and HfO₂, relaxing the slabs in RPBE at its own volume raised them by 1, 5 and 19% (up to 0.65 eV), which closed under a fifth of that difference. A second search, twice as hard and from another seed, ended over 0.05 eV a cell above or below the first in 3 of 78 plain overlayers, and in 33 of 76 rebuilt layers. Those 33 differed by a median 3% of the mean reaction energy (0.04 eV), and four by over 10%. On the same structures and one k-point, VASP differed from our DFT code by a mean 0.7% in both 173 reaction energies (0.01 eV) and 100 removal energies (0.03 eV).", "lowest_structure_in_r²SCAN+rVV10": "The added atoms lie on the surface, and break none of its back bonds. Still whole: 0 of the 4 HF.", "reaction_energies_eV (negative is downhill)": [{"reaction": "HF(g) → HF(surface, split or whole)", "mean_from_the_starting_surface": {"r²SCAN+rVV10": -4.11, "RPBE": -3.43, "rev-vdW-DF2": -3.83, "HSE06": -3.87}, "methods_on_its_sign": "they agree", "mean_from_1_to_4_in_the_cell": {"r²SCAN+rVV10": -4.16, "RPBE": -3.48, "rev-vdW-DF2": -3.88, "HSE06": -3.92}}], "taking_off_an_atom": {"about": "The energy to take one atom of the surface into the gas, alone or with ligands from within 5 Å. PET-MAD-S ranked up to 12 unlike atoms that have enough within that reach, mostly with only their own and the nearest others, and DFT relaxed what the easiest of those left behind. That had no further search, so each value is an upper bound on its reaction's energy in this cell. A lone atom was taken from a modified site. Bonds and moves are net changes, since a like atom can drop into the hole. Only these products were tried.", "from_the_starting_surface": [{"leaves_as": "Si(g)", "its_unpaired_electrons_in_r²SCAN+rVV10": 2, "energy_eV": {"r²SCAN+rVV10": 7.31, "RPBE": 6.17, "rev-vdW-DF2": 6.78, "HSE06": 7.17}, "methods_on_the_sign": "they agree", "bonds_cut": {"C–Si": 3}, "net_bonds_gained_by_the_rest": {"C–C": 2, "C–Si": -2}, "atoms_tried": 3, "largest_move_of_the_rest_Å": 2.42, "with_the_rest_in_its_lowest_known_form": {"about": "Another calculation reached a lower structure of the remaining atoms, by taking SiS off the surface with added S (1 in the cell). Getting there from this one may take several hops, which weren't calculated.", "energy_eV": {"r²SCAN+rVV10": 7.08, "RPBE": 5.91, "rev-vdW-DF2": 6.54, "HSE06": 6.98}}}]}, "the_modified_layer": {"about": "All in r²SCAN+rVV10, as means over each group. For the surface's own atoms, two numbers are the values before and after the modification. Bonds are judged by distance. A back bond joins two of the starting surface's atoms, other than H and terminal groups, and counts as broken once it's 25% longer or another atom has gone into it. ICOHP (more negative for a stronger covalent bond, and not a bond energy) and the bond order ICOBI come from our DFT code's own, still provisional projection, and compare only between bonds of the same elements. Bader's charges are left out where their basins are in doubt. Löwdin's depend on the projection, and show only trends.", "added_atoms": [{"atoms": "4 F, bonded to 1 Si", "height_over_those_Å": 1.32, "Bader_charge_e": -0.89, "Löwdin_charge_e": -0.48, "F–Si": {"length_Å": 1.603, "ICOHP_eV": -8.61, "ICOBI": 0.65}}, {"atoms": "4 H, bonded to 1 C", "height_over_those_Å": 0.89, "Bader_charge_e": 0.08, "Löwdin_charge_e": 0.24, "H–C": {"length_Å": 1.096, "ICOHP_eV": -8.05, "ICOBI": 0.88}}], "lowest_and_highest_added_atom_over_the_starting_top_Å": [0.86, 1.3], "mean_distance_to_the_nearest_like_added_atom_Å": {"F": 5.23, "H": 5.13}, "the_surface's_atoms": [{"atoms": "4 C, bonded to 1 H of the added atoms", "rise_Å": -0.03, "Bader_charge_e": [-2.78, -2.22], "change_of_Löwdin_charge_e": 0.09, "back_bonds_an_atom": {"before": 3.0, "kept": 3.0}, "kept_back_bonds": {"to": "Si", "length_Å": [1.799, 1.867], "ICOHP_eV": [-8.53, -7.33], "ICOBI": [1.011, 0.84]}}, {"atoms": "4 Si, bonded to 1 F of the added atoms", "rise_Å": 0.21, "Bader_charge_e": [2.76, 3.07], "change_of_Löwdin_charge_e": 0.23, "back_bonds_an_atom": {"before": 3.0, "kept": 3.0}, "kept_back_bonds": {"to": "C", "length_Å": [1.796, 1.849], "ICOHP_eV": [-8.46, -7.55], "ICOBI": [1.013, 0.826]}}], "broken_back_bonds_in_the_cell": 0}, "levels_eV": {"about": "The edges are the highest filled and lowest empty levels on the mesh, from the vacuum over the top face. The whole slab's are often states of its untreated back, so the upper half's take only levels with a third or more of their weight above about the starting slab's middle, and can jump by 1 eV or more as a level crosses that share. They are a thin slab's, which may be surface states, and aren't the bulk's ionisation energy or electron affinity.", "edges": {"r²SCAN+rVV10": {"before": {"whole_slab": [-5.64, -4.63], "upper_half": [-5.64, -4.63]}, "after": {"whole_slab": [-5.86, -4.63], "upper_half": [-6.21, -4.14]}}, "HSE06": {"before": {"whole_slab": [-5.95, -4.39], "upper_half": [-5.95, -4.39]}, "after": {"whole_slab": [-6.24, -4.45], "upper_half": [-6.59, -3.89]}}}, "rise_of_the_vacuum_level_over_the_held_atoms'_potential": {"r²SCAN+rVV10": 0.12, "RPBE": 0.13, "rev-vdW-DF2": 0.1, "HSE06": 0.18}}, "other_structures": {"others_that_r²SCAN+rVV10_relaxed_to_within_0.01_to_0.2_eV_a_cell": 0, "some_with_other_sites_or_bonds (which needn't be the next lowest)": [{"r²SCAN+rVV10_energy_above_this_one_eV_a_cell": 1.99, "added_atoms": "4 F bonded to 1 Si; 3 H bonded to 1 C; 1 H bonded to 1 C, with at least one of those over 0.6 Å above it. Broken bonds of the surface's own: 0."}]}, "structure": {"about": "Relaxed in r²SCAN+rVV10, in Cartesian Å, and without its 64 deepest atoms.", "cell": [[10.652, 0.0, 0.0], [0.0, 10.068, 0.0], [0.0, 0.0, 29.0]], "added": ["F 0.72 0.51 12.59", "F 9.94 5.55 12.59", "F 4.61 5.55 12.59", "F 6.04 0.51 12.59", "H 4.84 7.84 12.15", "H 10.17 7.84 12.15", "H 5.82 2.80 12.15", "H 0.49 2.80 12.15"], "others": ["Si 5.37 5.05 11.27", "Si 5.29 0.02 11.27", "Si 10.62 0.02 11.27", "Si 0.04 5.05 11.27", "C 5.35 8.23 11.26", "C 0.02 8.23 11.26", "C 5.31 3.20 11.26", "C 10.64 3.20 11.26", "C 3.61 0.67 11.17", "C 8.94 0.67 11.17", "C 7.04 5.71 11.17", "C 1.72 5.71 11.17", "Si 6.98 7.43 11.03", "Si 1.65 7.43 11.03", "Si 3.68 2.39 11.03", "Si 9.01 2.39 11.03", "Si 2.67 0.02 9.76", "Si 7.99 0.02 9.76", "Si 2.66 5.05 9.76", "Si 7.99 5.05 9.76", "C 4.43 5.65 9.74", "C 9.76 5.65 9.74", "C 6.22 0.62 9.74", "C 0.90 0.62 9.74", "Si 9.76 7.54 9.73", "Si 4.44 7.54 9.73", "Si 6.22 2.50 9.73", "Si 0.90 2.50 9.73", "C 2.68 8.20 9.72", "C 8.01 8.20 9.72", "C 2.65 3.17 9.72", "C 7.98 3.17 9.72", "Si 10.65 10.07 8.20", "Si 5.32 10.07 8.20", "Si 0.01 5.03 8.20", "Si 5.33 5.03 8.20", "C 0.01 8.17 8.19", "C 5.33 8.17 8.19", "C 0.00 3.14 8.19", "C 5.33 3.14 8.19", "C 7.11 5.65 8.17", "C 3.54 0.61 8.17", "C 1.79 5.65 8.17", "C 8.87 0.61 8.17", "Si 1.78 7.53 8.17", "Si 7.10 7.53 8.17", "Si 3.55 2.50 8.17", "Si 8.88 2.50 8.17"]}, "run_times": ["r²SCAN+rVV10 relaxation of the starting surface in our DFT code, with other functionals' single points (112 atoms): 855 s on 16 vCPUs (Intel Xeon).", "r²SCAN+rVV10 relaxations of a gas in our DFT code, with other functionals' single points, 3 runs (1 to 2 atoms): 470 to 1,851 s each on 8 vCPUs (AMD EPYC).", "relaxations with the treatment undone, on the learned potential PET-MAD-S (1.6): 26 s on 16 vCPUs (Intel Xeon).", "r²SCAN+rVV10 relaxations of the surfaces that products leave behind, in our DFT code, with other functionals' single points, 2 runs (111 to 118 atoms): 1,601 to 4,092 s each on 16 vCPUs (AMD EPYC, Intel Xeon).", "HSE06 single points in our DFT code, from r²SCAN+rVV10's states, 2 runs (112 to 120 atoms): 55 to 67 s each on one H100.", "basin hopping on the learned potentials PET-MAD-XS and PET-MAD-S (1.6), 2 runs (120 atoms): 2,600 to 2,710 s each on 16 vCPUs (AMD EPYC).", "r²SCAN+rVV10 relaxations of a coverage's candidates in our DFT code, with other functionals' single points (120 atoms): 2,608 s on 16 vCPUs (AMD EPYC).", "relaxations with a learned potential, and not DFT, 2 runs (120 atoms): 1 s each on one shared H100.", "a look for atoms to remove, on the learned potential PET-MAD-S (1.6): 49 s on 16 vCPUs (Intel Xeon)."]}